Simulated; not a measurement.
{"material": "amorphous SiO₂/largely crystalline HfO₂ with an oxide layer of 50% Bi and 50% Ge", "family": "dipole layers between amorphous silica and largely crystalline hafnia", "design": {"dopant": "Ge", "codopant": "Bi", "share": 50}, "added_cations_1e14_per_cm2": {"Bi": 3.63, "Ge": 3.63}, "method": "Learned potentials made this structure. NEP89 quenched the two films, and PET-MAD relaxed them, and then, with every mass set to 25 u, melted the middle of the stack at 5000 K, held it at 3200 K for 4.5 ps, cooled it to 1400 K in 9 ps and then to 100 K, and relaxed it. r²SCAN at 500 eV (PAW, Γ point, dipole correction) then relaxed it for up to 12 steps, towards 0.12 eV/Å. Atoms tagged 0 stayed where the potentials put them, and those tagged 2 moved as one body. The undoped stacks' and crystalline oxides' values were calculated beforehand in the DFT code, with the same PAW files. A threshold shift is the vacuum step of a blank, which is the same stack with a layer of HfO₂, less this stack's.", "check_against_measurements": "This method missed its check: for six elements, differences between mean shifts were 0.32 V off, where 0.25 was allowed and predicting no change gives 0.44. That supports a large change's direction, and not its size. The other quantities are unchecked. No measured shift was compared for Bi. No measured shift was compared for Ge.", "limits": "There is no silicon channel, gate metal or fixed charge, and the layer was put at the interface by hand. The potentials have no explicit long-range electrostatics. PET-MAD's energies favour large dipoles more than r²SCAN's do, so it probably exaggerates differences between layers. The slab's free faces can set its gap. The melt's height is fixed by an assumed volume for each oxide, which the added thickness mostly repeats.", "note": "This is one small glass. Its step scatters from glass to glass by 0.6 to 1.2 V, depending on the layer, so only the mean of many is a prediction. A state's shares are as the DFT code divides it among the atoms, and another division would give other shares.", "zero_of_the_shifts": "The blank only adds HfO₂ to HfO₂, which should shift nothing, yet its vacuum step lies 0.26 ± 0.05 V from that of the stack with no layer, for an unknown cause. So the zero of these shifts is unsure by about that much, and those from the blank were mostly more negative than the measured ones.", "threshold_shift_of_all_cells_V": {"mean": -0.493, "standard_error": 0.067, "cells": 128, "mean_from_the_stack_with_no_layer": -0.228}, "r2SCAN": {"vacuum_step_hafnia_less_silica_eV": -1.143, "slab_gap_eV": 3.065, "highest_filled_state_shares": {"Si": 0.0, "O": 0.95, "Hf": 0.05, "Bi": 0.0, "Ge": 0.0}, "lowest_empty_state_shares": {"Si": 0.0, "O": 0.39, "Hf": 0.05, "Bi": 0.55, "Ge": 0.01}, "threshold_shift_V": -0.385, "largest_force_left_eV_per_angstrom": 0.111, "dopants": {"Bi": {"effective_coordination_number": 3.16, "oxygen_bond_angstrom": 2.121, "share_of_its_oxygens_on_Si": 0.25, "share_of_its_oxygens_on_Hf": 0.58}, "Ge": {"effective_coordination_number": 3.97, "oxygen_bond_angstrom": 1.756, "share_of_its_oxygens_on_Si": 0.43, "share_of_its_oxygens_on_Hf": 0.36}}, "Si_O_Si_bridges": 43, "oxygens_on_one_Si": 10, "O_O_bonds": 0}, "structure_from_the_learned_potentials": {"cell_angstrom": [10.5, 10.5, 29.0], "elements": "Si O O O O O O O O O Si O Si O O Si Si Si O O O O Si O O O O O Si O O Si O O O Si Si O O O O O O O O Si O Si O O Si Si Si O Si Si Si Si O O Si O O Si O O O Si O O Si O O O Hf Hf Hf O O Hf Hf O O O O Hf O O O Hf O O Hf O O O Hf O O Hf Hf Hf O Hf O O O O Hf O Hf O O O Hf Hf O O O O Hf O Hf O Hf O O O O Hf O O O O O O O Hf O O O O Hf Hf Bi O O Ge O O O O O O O Bi Ge Bi Bi O Ge O Ge O O O", "tags": "1011111110001011000010010010010011111100010010001011111110001100110001112112111111112222111212121212212112212222211121222121221212221121112112221111111111111111111111", "positions_angstrom": [[6.711, 4.422, 11.538], [1.604, 3.578, 8.42], [8.886, 1.682, 9.447], [1.344, 2.641, 10.73], [7.032, 5.932, 12.12], [7.986, 9.678, 9.611], [7.174, 0.886, 11.37], [5.818, 4.671, 10.174], [5.323, 9.755, 10.416], [5.848, 6.997, 8.783], [1.526, 3.075, 6.887], [8.261, 9.441, 5.156], [8.405, 1.92, 10.992], [1.726, 1.472, 6.822], [10.059, 6.73, 11.638], [10.013, 6.513, 10.028], [8.939, 3.014, 5.802], [4.393, 4.19, 6.829], [9.164, 0.213, 7.279], [5.529, 4.785, 5.771], [3.42, 1.058, 10.105], [5.599, 0.946, 5.985], [9.341, 0.075, 5.662], [10.058, 9.449, 12.517], [7.541, 5.536, 7.34], [2.897, 3.779, 6.224], [4.079, 5.308, 12.682], [0.413, 10.182, 5.4], [8.28, 0.438, 8.6], [2.356, 7.153, 12.43], [4.138, 5.215, 8.062], [7.196, 8.347, 5.788], [10.381, 4.942, 9.775], [7.133, 8.64, 11.842], [0.357, 10.07, 10.046], [0.181, 0.108, 11.591], [1.286, 9.012, 9.204], [6.085, 3.486, 12.682], [1.435, 9.415, 7.64], [3.192, 10.084, 5.751], [8.231, 4.339, 5.099], [9.691, 1.377, 11.826], [5.116, 2.912, 7.525], [6.744, 0.899, 8.314], [8.509, 6.753, 9.452], [7.1, 5.345, 5.781], [7.702, 2.66, 6.826], [7.386, 6.855, 8.284], [2.811, 9.059, 9.766], [7.171, 6.848, 5.1], [1.23, 4.037, 9.913], [4.94, 5.798, 9.365], [2.519, 1.677, 11.334], [8.024, 3.494, 11.159], [4.02, 10.134, 9.545], [7.096, 7.38, 12.846], [6.88, 9.872, 10.813], [1.708, 10.411, 6.383], [7.702, 8.119, 7.318], [9.097, 1.572, 5.01], [5.088, 7.853, 15.32], [5.375, 6.588, 16.282], [4.488, 10.1, 7.98], [6.295, 1.896, 7.123], [0.592, 7.539, 9.339], [1.676, 0.49, 12.087], [5.653, 8.899, 5.806], [4.717, 10.113, 6.371], [10.487, 3.394, 6.313], [2.206, 4.989, 10.772], [3.145, 6.001, 11.587], [4.044, 6.627, 10.413], [4.69, 5.906, 23.989], [6.344, 5.847, 20.3], [5.235, 6.07, 18.42], [6.129, 9.409, 22.463], [10.335, 2.328, 18.759], [5.922, 7.624, 13.943], [0.851, 9.564, 16.84], [7.849, 0.604, 19.861], [2.579, 7.59, 19.883], [9.395, 0.552, 18.448], [8.899, 2.318, 20.238], [7.144, 5.284, 18.034], [2.249, 5.908, 23.938], [0.879, 2.408, 22.457], [9.941, 9.408, 23.989], [5.014, 0.659, 22.171], [1.173, 7.535, 18.509], [5.203, 2.286, 18.419], [9.155, 7.545, 18.243], [10.263, 7.658, 22.175], [5.09, 9.288, 18.831], [5.016, 7.657, 22.176], [1.565, 1.321, 18.143], [10.265, 4.159, 22.173], [10.348, 9.187, 18.562], [2.249, 2.409, 23.931], [3.64, 9.393, 20.249], [8.795, 4.157, 23.566], [6.132, 2.408, 22.468], [7.782, 4.133, 19.782], [9.941, 5.908, 23.989], [7.802, 7.558, 19.902], [7.278, 2.704, 17.929], [5.015, 4.157, 22.175], [2.29, 0.656, 21.976], [8.482, 7.432, 13.732], [0.88, 5.909, 22.463], [2.249, 9.412, 23.936], [3.543, 4.156, 23.564], [7.5, 2.411, 23.945], [7.543, 4.154, 21.982], [6.492, 0.252, 18.152], [2.708, 4.141, 19.84], [10.41, 5.909, 18.758], [7.542, 0.664, 21.982], [1.19, 2.431, 20.33], [7.542, 7.658, 21.981], [4.69, 9.407, 23.987], [3.543, 0.656, 23.561], [7.742, 1.026, 15.658], [6.129, 5.907, 22.465], [8.948, 5.904, 20.215], [3.544, 7.656, 23.565], [7.499, 9.412, 23.936], [3.86, 0.359, 18.162], [2.293, 4.16, 21.977], [1.104, 9.568, 20.158], [8.794, 7.658, 23.565], [9.943, 2.407, 23.986], [10.263, 0.658, 22.171], [3.914, 7.729, 18.296], [1.223, 5.793, 20.355], [4.69, 2.406, 23.99], [3.722, 2.335, 19.913], [3.504, 8.112, 14.944], [2.55, 0.663, 19.888], [7.5, 5.909, 23.938], [8.856, 9.302, 20.103], [7.858, 4.023, 15.412], [2.292, 7.658, 21.981], [0.88, 9.408, 22.461], [8.795, 0.658, 23.566], [7.988, 5.985, 16.217], [3.386, 2.379, 12.474], [9.448, 4.113, 18.626], [6.263, 0.422, 16.349], [4.46, 4.116, 18.231], [6.342, 2.382, 20.194], [5.566, 9.314, 16.033], [2.38, 5.496, 14.942], [6.351, 9.513, 20.39], [1.483, 4.297, 18.193], [6.435, 7.805, 18.463], [4.386, 3.61, 13.787], [10.044, 7.802, 13.006], [1.048, 4.176, 16.056], [2.31, 0.357, 16.438], [0.628, 7.635, 14.364], [8.185, 2.621, 16.392], [10.2, 5.652, 16.59], [2.282, 7.057, 14.198], [3.722, 5.878, 19.943], [9.935, 2.508, 16.614], [5.131, 1.745, 16.35]]}, "structure_after_r2SCAN": {"cell_angstrom": [10.5, 10.5, 29.0], "elements": "Si O O O O O O O O O Si O Si O O Si Si Si O O O O Si O O O O O Si O O Si O O O Si Si O O O O O O O O Si O Si O O Si Si Si O Si Si Si Si O O Si O O Si O O O Si O O Si O O O Hf Hf Hf O O Hf Hf O O O O Hf O O O Hf O O Hf O O O Hf O O Hf Hf Hf O Hf O O O O Hf O Hf O O O Hf Hf O O O O Hf O Hf O Hf O O O O Hf O O O O O O O Hf O O O O Hf Hf Bi O O Ge O O O O O O O Bi Ge Bi Bi O Ge O Ge O O O", "tags": "1011111110001011000010010010010011111100010010001011111110001100110001112112111111112222111212121212212112212222211121222121221212221121112112221111111111111111111111", "positions_angstrom": [[6.719, 4.291, 11.438], [1.604, 3.578, 8.42], [8.927, 1.612, 9.492], [1.265, 2.525, 10.711], [7.066, 5.767, 12.072], [7.969, 9.636, 9.552], [7.193, 0.764, 11.379], [5.923, 4.616, 10.035], [5.303, 9.707, 10.401], [5.848, 6.997, 8.783], [1.526, 3.075, 6.887], [8.261, 9.441, 5.156], [8.43, 1.797, 11.038], [1.726, 1.472, 6.822], [9.915, 6.724, 11.597], [10.016, 6.469, 10.011], [8.939, 3.014, 5.802], [4.393, 4.19, 6.829], [9.164, 0.213, 7.279], [5.529, 4.785, 5.771], [3.397, 1.006, 10.12], [5.599, 0.946, 5.985], [9.341, 0.075, 5.662], [10.169, 9.342, 12.694], [7.541, 5.536, 7.34], [2.897, 3.779, 6.224], [4.017, 5.285, 12.829], [0.413, 10.182, 5.4], [8.28, 0.438, 8.6], [2.138, 6.861, 12.314], [4.138, 5.215, 8.062], [7.196, 8.347, 5.788], [10.444, 4.904, 9.87], [7.116, 8.489, 11.697], [0.329, 9.917, 10.111], [0.193, -0.039, 11.654], [1.285, 8.943, 9.193], [5.911, 3.355, 12.436], [1.435, 9.415, 7.64], [3.192, 10.084, 5.751], [8.231, 4.339, 5.099], [9.688, 1.223, 11.892], [5.116, 2.912, 7.525], [6.744, 0.899, 8.314], [8.53, 6.702, 9.408], [7.1, 5.345, 5.781], [7.702, 2.66, 6.826], [7.386, 6.855, 8.284], [2.813, 8.995, 9.746], [7.171, 6.848, 5.1], [1.252, 3.944, 9.928], [4.976, 5.762, 9.349], [2.477, 1.611, 11.341], [8.064, 3.371, 11.197], [4.003, 10.096, 9.538], [7.001, 7.251, 12.715], [6.867, 9.783, 10.758], [1.708, 10.411, 6.383], [7.702, 8.119, 7.318], [9.097, 1.572, 5.01], [4.828, 7.271, 15.003], [5.129, 5.87, 15.752], [4.488, 10.1, 7.98], [6.295, 1.896, 7.123], [0.62, 7.453, 9.301], [1.686, 0.392, 12.1], [5.653, 8.899, 5.806], [4.717, 10.113, 6.371], [10.487, 3.394, 6.313], [2.406, 4.747, 10.699], [3.174, 5.842, 11.58], [4.13, 6.53, 10.487], [4.364, 5.145, 23.503], [6.03, 5.086, 19.812], [4.93, 5.315, 17.967], [5.803, 8.648, 21.976], [10.017, 1.569, 18.264], [5.691, 7.425, 13.642], [0.623, 8.895, 16.454], [7.552, -0.154, 19.4], [2.288, 6.844, 19.401], [9.077, -0.204, 17.96], [8.587, 1.56, 19.761], [6.854, 4.562, 17.553], [1.923, 5.147, 23.452], [0.553, 1.647, 21.971], [9.615, 8.647, 23.503], [4.688, -0.102, 21.685], [0.86, 6.789, 18.052], [4.879, 1.566, 17.991], [8.836, 6.79, 17.736], [9.937, 6.897, 21.688], [4.793, 8.548, 18.318], [4.69, 6.896, 21.69], [1.301, 0.68, 17.634], [9.939, 3.398, 21.687], [10.04, 8.433, 18.08], [1.923, 1.647, 23.444], [3.326, 8.645, 19.736], [8.469, 3.396, 23.08], [5.806, 1.647, 21.981], [7.482, 3.377, 19.309], [9.615, 5.146, 23.503], [7.492, 6.808, 19.419], [6.969, 2.004, 17.456], [4.689, 3.396, 21.689], [1.964, -0.105, 21.489], [8.293, 7.406, 13.711], [0.554, 5.148, 21.977], [1.923, 8.651, 23.45], [3.216, 3.394, 23.077], [7.174, 1.65, 23.459], [7.217, 3.392, 21.496], [6.181, -0.398, 17.744], [2.381, 3.403, 19.367], [10.1, 5.158, 18.277], [7.216, -0.098, 21.496], [0.866, 1.673, 19.848], [7.216, 6.897, 21.495], [4.364, 8.646, 23.5], [3.217, -0.105, 23.075], [7.418, 0.336, 15.186], [5.803, 5.146, 21.979], [8.641, 5.164, 19.738], [3.218, 6.895, 23.078], [7.173, 8.65, 23.45], [3.561, -0.342, 17.705], [1.966, 3.398, 21.49], [0.784, 8.848, 19.669], [8.468, 6.896, 23.079], [9.617, 1.645, 23.5], [9.937, -0.104, 21.685], [3.621, 6.957, 17.816], [0.912, 5.022, 19.868], [4.364, 1.644, 23.503], [3.407, 1.605, 19.469], [3.24, 7.59, 14.785], [2.227, -0.071, 19.4], [7.174, 5.148, 23.452], [8.558, 8.54, 19.625], [7.501, 3.324, 14.941], [1.966, 6.896, 21.494], [0.554, 8.647, 21.975], [8.469, -0.104, 23.079], [7.701, 5.294, 15.765], [3.26, 2.368, 12.498], [9.155, 3.361, 18.176], [5.967, -0.231, 15.942], [4.146, 3.386, 17.732], [6.031, 1.658, 19.73], [5.265, 8.629, 15.897], [2.106, 4.934, 14.725], [6.041, 8.75, 19.899], [1.188, 3.581, 17.689], [6.132, 7.05, 17.984], [4.411, 3.483, 13.804], [9.89, 7.677, 13.034], [0.752, 3.46, 15.568], [2.068, -0.335, 15.959], [0.409, 7.132, 14.323], [7.873, 1.937, 15.917], [9.875, 4.891, 16.12], [2.027, 6.529, 14.054], [3.416, 5.124, 19.483], [9.614, 1.797, 16.144], [4.801, 1.056, 15.896]]}, "run_times": ["melt and quench of 2 cells with the learned potential PET-MAD, 64 runs (166 atoms): 2,166 to 7,622 s each on 4 vCPUs (AMD EPYC, Intel Xeon).", "r²SCAN relaxation, 128 runs (166 atoms): 136 to 1,329 s each on 16 vCPUs (AMD EPYC, Intel Xeon).", "HSE06 single point, 4 runs (166 atoms): 404 to 640 s each on 16 vCPUs (AMD EPYC, Intel Xeon)."]}